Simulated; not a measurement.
{"formula": "Y2Cu4InGe3", "space_group": "P-4m2", "property": "orbital make-up of the electronic states", "method": {"name": "r²SCAN, with Löwdin's projections of the states", "program": "our DFT code", "known_error": "In our tests on 61 crystals, our DFT code and VASP agreed within 0.05 eV on a centre and 1 point on a share nine times in ten, but another choice of orbitals often changes a share by 10 to 60% of itself, and typically moves a centre by 0.1 eV, or by 0.3 for an early metal's d and 0.7 for a metal's p."}, "notes": ["Our DFT code projects the states on free atoms' orbitals, made orthogonal by Löwdin's method, and our own script averages over energy, so counts and shares are approximate.", "A shell's centre is the mean energy of the middle 80% of its filled states, over all its element's atoms, and its marks are the means around their 10% and 90% points. Its count includes its share of the bonds, so a formally empty shell has one too.", "Energies are from the Fermi level, and states are counted down to −12 eV, or −17 for Y 4d, In 5s, In 5p, Ge 4s and Ge 4p. A shell may have gaps between its marks, so its centre is a mean and needn't be a level. Weight in a distant band can pull a mark far out, and the centre too.", "Densities of states are of both spins, and are converged to about 5%, except beside narrow peaks and in dips. Those at the Fermi level are averaged over about 0.1 eV, so beside a steep edge they take in its tail.", "The rest of the states lies in shells that aren't named, such as most elements' outer s, or in no orbital, as between the atoms. Most metals' empty p shells aren't projected on, so their neighbours' counts and shares take in part of that weight.", "The d shell of Y is wide enough to take in part of the neighbours' states, so its weight in the filled states and at the Fermi level can be too high.", "These states are calculated without spin–orbit coupling, which would split In 5p."], "structure": {"cell": {"a": 4.073, "c": 10.514}, "sites": [["Y", "2g", 0, 0.5, 0.2309], ["Cu", "1a", 0, 0, 0], ["Cu", "1b", 0.5, 0.5, 0], ["Cu", "2g", 0, 0.5, 0.649], ["In", "1c", 0.5, 0.5, 0.5], ["Ge", "1d", 0, 0, 0.5], ["Ge", "2g", 0, 0.5, 0.8711]], "relaxed_in": "r²SCAN", "starting_structure": "a calculated one from the Alexandria database"}, "values": {"filled_shells": {"Y 4d": {"electrons_per_atom": 2.1, "centre_eV": -2.56, "lower_mark_eV": -7.6, "upper_mark_eV": -0.4}, "Cu 3d": {"electrons_per_atom": 9.7, "centre_eV": -3.56, "lower_mark_eV": -4.5, "upper_mark_eV": -2.5}, "In 5s": {"electrons_per_atom": 1.1, "centre_eV": -6.33, "lower_mark_eV": -10.5, "upper_mark_eV": -1.9}, "In 5p": {"electrons_per_atom": 2.4, "centre_eV": -3.88, "lower_mark_eV": -9.8, "upper_mark_eV": -0.8}, "Ge 4s": {"electrons_per_atom": 1.4, "centre_eV": -9.08, "lower_mark_eV": -10.7, "upper_mark_eV": -3.5}, "Ge 4p": {"electrons_per_atom": 3.3, "centre_eV": -3.3, "lower_mark_eV": -6.0, "upper_mark_eV": -0.8}}, "states_at_the_fermi_level_per_eV_per_atom": 0.29, "mean_states_per_eV_per_atom_in_ranges_from_the_fermi_level": {"−1.5 to 0 eV": 0.43, "−0.3 to 0 eV": 0.3, "0 to 0.3 eV": 0.3, "0 to 1.5 eV": 0.22}, "shares_at_the_fermi_level_percent": {"Ge 4p": 33, "Y 4d": 32, "Cu 3d": 14, "In 5p": 9, "Ge 4s": 3, "In 5s": 2, "the rest": 8}, "states_at_the_fermi_level_per_eV_per_atom_of_its_element": {"Y 4d": 0.46, "Cu 3d": 0.1, "In 5s": 0.046, "In 5p": 0.25, "Ge 4s": 0.025, "Ge 4p": 0.32}}, "ground_state": {"method": "r²SCAN", "program": "our DFT code", "energy_above_hull_meV_per_atom": 41, "magnetic_order": "none"}, "notes_on_the_results": {"notes": ["Within 1.5 eV of the Fermi level the density of states, per eV and atom and averaged over about 0.1 eV, is highest (0.60) at the lower end of that range. Within 1.5 eV of the Fermi level it is lowest (0.14) at +1.30 eV."]}, "run_times": {"this_property": ["Our DFT code, r²SCAN single point with density of states (10 atoms, 324 k-points, 1,792-point k-mesh for the density of states): 33 s on 16 vCPUs (AMD EPYC)."]}}